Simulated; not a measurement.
{"formula": "Mg2Rh5Si2As", "space_group": "P4/mbm", "property": "band gap", "method": {"name": "HSE06, without phonons or spin–orbit coupling", "program": "dft", "known_error": "In our tests HSE06 closed several narrow gaps, of up to 0.3 eV, and an optical one of 0.75 eV. A zero can also be false where the real crystal has a lower symmetry."}, "structure": {"cell": {"a": 9.373, "c": 3.344}, "sites": [["Mg", "4g", 0.1705, 0.6705, 0], ["Rh", "2c", 0, 0.5, 0.5], ["Rh", "8j", 0.075, 0.2047, 0.5], ["Si", "4g", 0.3712, 0.8712, 0], ["As", "2a", 0, 0, 0]], "relaxed_in": "r²SCAN", "starting_structure": "a calculated one from the Alexandria database"}, "values": {"band_gap_eV": 0.0}, "ground_state": {"method": "r²SCAN", "program": "dft", "energy_above_hull_meV_per_atom": 82, "band_gap_eV": 0.0, "magnetic_order": "none"}, "run_times": {"this_property": ["HSE06 single point with band energies (20 atoms, 72 k-points, bands at 10 k-points): 88 s on 16 vCPUs (Intel Xeon)."]}}